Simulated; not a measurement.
{"formula": "YAu6In2", "space_group": "C2/m", "property": "electric field gradients and quadrupole couplings", "method": {"name": "r²SCAN", "program": "dft", "known_error": "These runs use's own PAW data, which differ from the ground state's."}, "notes": ["The gradients are for atoms at rest. Vzz is the tensor's principal value of largest size. A coupling is the size of eQVzz/h, for the isotope's tabulated quadrupole moment Q (Stone, IAEA, INDC(NDS)-0833, 2021). A site's number counts its element's sites in the structure's order.", "Spin–orbit coupling is left out, which can move the gradients at and beside Au and In. In our tests it moved some heavy elements' by next to nothing, and Bi's in Bi₂Se₃ by over half."], "caution": "Some of these results are doubtful; see the notes after them.", "structure": {"cell": {"a": 5.215, "b": 15.314, "c": 5.109, "beta": 119.95}, "sites": [["Y", "2a", 0, 0, 0], ["Au", "4i", 0.3405, 0, 0.6718], ["Au", "8j", 0.1638, 0.3307, 0.8294], ["In", "4h", 0, 0.1603, 0.5]], "relaxed_in": "r²SCAN", "starting_structure": "a calculated one from the Alexandria database"}, "values": {"sites": {"Y": {"Vzz_1e21_V_per_m2": -4.92, "asymmetry": 0.69}, "Au1": {"Vzz_1e21_V_per_m2": -10.0, "asymmetry": 0.03, "Vzz_axis": "along its bonds to Au and Y", "isotope": "197Au", "quadrupole_coupling_size_MHz": 133, "highest_NQR_line_MHz": 66.4}, "Au2": {"Vzz_1e21_V_per_m2": 11.5, "asymmetry": 0.78, "Vzz_axis": "towards a neighbouring Y", "isotope": "197Au", "quadrupole_coupling_size_MHz": 152, "highest_NQR_line_MHz": 83.1}, "In": {"Vzz_1e21_V_per_m2": 3.85, "asymmetry": 0.86, "isotope": "115In", "quadrupole_coupling_size_MHz": 71.9, "highest_NQR_line_MHz": 11.2}}}, "ground_state": {"method": "r²SCAN", "program": "dft", "energy_above_hull_meV_per_atom": 70, "magnetic_order": "none"}, "notes_on_the_results": {"notes": ["By Löwdin's projections in the DFT code, Au1's d orbitals hold 9.65 electrons, and dxy + dx²−y² − (dxz + dyz)/2 − dz² is +0.03, with z along the axis of Vzz; Au2's d orbitals hold 9.70 electrons, and dxy + dx²−y² − (dxz + dyz)/2 − dz² is +0.02, with z along the axis of Vzz. These counts move charge from anions to cations, so they compare only between sites with like neighbours, and to about 0.03 electron. A positive imbalance makes Vzz more positive, but uneven p orbitals, which aren't counted, often outweigh it.", "The gradient at Au1 and Au2 is less sure than the known error says. Those of linear gold(I) were 11 to 38% too small, and those of square-planar gold(III) up to 1.9 mm/s off, most of all where the measured one is near zero.", "At Y and In, a coarser mesh of k-points may change the gradient by up to a quarter, or by 0.04 × 10²¹ V/m² where it is small.", "Where the asymmetry is near 1, Vzz's sign and axis say little."]}, "run_times": {"this_property": ["r²SCAN single point with electric field gradients (9 atoms, 2,304 k-points): 76 s on 16 vCPUs (Intel Xeon).", "r²SCAN single point with electric field gradients on a coarser k-mesh as a check (9 atoms, 1,080 k-points): 87 s on 4 vCPUs (Intel Xeon).", "r²SCAN single point (9 atoms, 480 k-points): 33 s on 16 vCPUs (Intel Xeon).", "Together these used 35 vCPU-minutes."]}}